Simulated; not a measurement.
{"formula": "GdInO3", "space_group": "P6_3cm", "property": "surface energy and band edges", "of": {"face": "(1 0 -1 0)", "termination": "O, with GdInO at 0.15 Å, O at 0.30 Å and GdInO3 at 1.99 Å beneath it as cut"}, "method": {"name": "r²SCAN on a slab, with HSE06 for the band edges that are marked so", "program": "dft", "known_error": "Magnets with a gap are untested, and on ten faces of other crystals ionisation energies were on average 0.8 eV too low in r²SCAN and 0.4 eV off in HSE06, and up to 1.7 and 1.1 too low."}, "notes": ["The slab was started in the crystal's magnetic order, and no other was tried at the face.", "The moments are sizes, for each element's outermost atoms, however deep those lie. Each is within a sphere whose radius is about 0.4 of its atom's shortest bond, so a change in that bond at the face changes the value by that alone.", "The cut breaks 10.2 Gd–O (2.35 to 2.36 Å) and 5.1 In–O (2.14 Å) bonds per nm², for the two new faces together.", "The slab's atoms weren't shaken in DFT, so any distortion that orders the orbitals at the face may have been missed. In our tests with a U on six faces whose ions have a choice of orbitals, shaking lowered two surface energies, by 12 and 23%.", "The slab is bare and stoichiometric. A learned potential (PET-OMat, with Tb for Gd) chose its cut and starting positions, from which r²SCAN relaxed it, with its middle held. A reconstruction may have been missed.", "The remaining notes are on the crystal's structure and ground state.", "The gap of an oxide of Zn, Cd, In or tetravalent Sn in r²SCAN is often half the real one.", "r²SCAN can choose the wrong magnetic order, or give one to a crystal that really has none."], "caution": "The crystal's structure or ground state is in some doubt; see the notes after the results.", "values": {"surface_energy_J_per_m2": 1.19, "ionisation_energy_eV": 5.42, "electron_affinity_eV": 3.01, "ionisation_energy_hse06_eV": 6.11, "electron_affinity_hse06_eV": 2.67, "gap_at_face_eV": 2.41, "tensile_surface_stress_averaged_over_directions_N_per_m": 0.7, "outer_atoms_move_out_from_slab_middle_A": {"O": -0.07}, "moment_within_spheres_of_topmost_atoms_μB": {"Gd": 6.83}, "their_moment_within_spheres_in_the_crystal_μB": {"Gd": 6.87}}, "structure": {"cell": {"a": 6.358, "c": 12.344}, "sites": [["Gd", "2a", 0, 0, 0], ["Gd", "4b", "1/3", "2/3", 0.0363], ["In", "6c", 0.3335, 0, 0.2708], ["O", "2a", 0, 0, 0.3], ["O", "4b", "1/3", "2/3", 0.2452], ["O", "6c", 0.3065, 0, 0.101], ["O", "6c", 0.3611, 0, 0.4392]], "relaxed_in": "r²SCAN", "starting_structure": "a measured one from the Crystallography Open Database", "slab": {"atoms": 90, "thickness_A": 16.5, "surface_cell": {"a": 6.36, "b": 12.34, "gamma": 90.0}}}, "ground_state": {"method": "r²SCAN", "program": "dft", "energy_above_hull_meV_per_atom": 0, "magnetic_order": "ferrimagnetic", "kind_of_order_is_decided_in_this_method": false}, "notes_on_the_results": {"notes": ["The remaining notes are on the crystal's structure and ground state.", "Learned potentials relaxed some other structures of this formula and put them higher, and DFT didn't calculate them, so one may still be lower.", "The magnetic order is undecided, since the lowest states are too close to rank with confidence.", "The gap depends on the order: in r²SCAN and on the same k-points, another state, with opposed spins and no net moment, has a gap that is 0.12 eV wider."]}, "run_times": {"this_property": ["The learned potential PET-OMat, first guess at the structure, which DFT may not use (30 atoms): 5 s on 4 vCPUs (AMD EPYC).", "The learned potential PET-OMat, screening and relaxations of candidate slabs, 6 runs: from 14 s (at most 96 atoms) to 6.9 min (at most 200 atoms, 8 faces) on 16 vCPUs, summing to 19 min.", "r²SCAN relaxation in a fixed cell, 6 runs (spin-polarised, cell with vacuum): from 1.8 min (60 atoms, 6 k-points, 6 steps) to 8.1 min (180 atoms, 4 k-points, 6 steps) on 16 vCPUs (AMD EPYC), summing to 30 min.", "r²SCAN single point, 12 runs (spin-polarised): from 61 s (60 atoms, 16 k-points, cell with vacuum) to 9.6 min (240 atoms, 4 k-points, cell with vacuum) on 16 vCPUs (AMD EPYC), summing to 41 min.", "r²SCAN single point, 5 runs (spin-polarised): from 38 s to 90 s (both of those: 30 atoms, 32 k-points) on 4 vCPUs (AMD EPYC), summing to 5.8 min.", "r²SCAN single point with band energies, 2 runs (spin-polarised, cell with vacuum): 5.0 min (90 atoms, 8 k-points, bands at 14 k-points) and 14 min (180 atoms, 4 k-points, bands at 12 k-points) on 16 vCPUs (AMD EPYC).", "r²SCAN single point with band energies (30 atoms, 32 k-points, bands at 1 k-point, spin-polarised): 37 s on 4 vCPUs (AMD EPYC).", "r²SCAN single point with band energies (240 atoms, 4 k-points, bands at 14 k-points, spin-polarised, cell with vacuum): 26 min on 32 vCPUs (Intel Xeon).", "HSE06 single point (30 atoms, 32 k-points, spin-polarised): 84 s on 16 vCPUs (AMD EPYC).", "HSE06 single point, 2 runs (spin-polarised, cell with vacuum): 59 min (150 atoms, 1 k-point) and 3.8 h (120 atoms, 2 k-points) on 32 vCPUs (Intel Xeon).", "HSE06 single point (60 atoms, 2 k-points, spin-polarised, cell with vacuum): 33 min on 16 vCPUs (AMD EPYC).", "Together these used 204 vCPU-hours.", "These runs were for 4 cuts of its faces together."]}}